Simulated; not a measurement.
{"property": "how strain changes a hop's barrier", "host": "zinc-blende BN", "formula": "BN", "defect": "an interstitial P", "symbol": "P_i", "method": "Plane-wave PAW DFT, in a supercell of 256 sites with one k-point away from Γ, Gaussian smearing of 0.01 eV and no symmetry, at 0 K and without vibrations, dispersion or spin–orbit coupling. The starts are the lowest form and the highest saddle of the lowest path for long-range travel that a search with elastic bands had found in r²SCAN, without strain and with an older build. r²SCAN relaxed the atoms to 0.005 eV/Å without strain, and to 0.01 at each strain of the series. The saddle, to twice those forces, came from a minimum-mode search that tested its curvature and order once but not its ends, and was mostly followed by relaxations across that mode and our own Newton steps along it. HSE06 and PBEsol each moved the atoms again, without strain. Each method has its own lattice and elastic constants, and its cutoff's middle is 570 eV in r²SCAN, 510 eV in HSE06 and 510 eV in PBEsol. Each relaxed cell was searched for lower electronic states. A strained one starts from the unstrained structure and magnetic order, so another form may come lower under strain. Dipoles come from the stress less the perfect supercell's, averaged over the defect's own symmetry. Charged formation energies have Kumagai and Oba's correction, with r²SCAN's static permittivity and its slope in the strain. Their dipoles take the band edge's own slope, in place of the program's estimated offset. A barrier is a plain difference of energies.", "known_error": "This kind missed its check against measurements. The main methods missed five measured migration volumes, all small, by 93% of their mean size on average. Only one was in a host with a gap, germanium, where r²SCAN has the right sign but over twice the size. No saddle's anisotropy was checked. A migration volume can depend on the supercell's size, mostly in oxides and Ge. In r²SCAN a larger supercell changed 13 of 77 migration volumes by over 10% and 0.5 Å³, with a median of 19% among those. Ten of them were among the 32 in oxides, and two among the five in Ge.", "definitions": "Strain and stress are positive in tension. The conventional cell's a lies along x and its b in the plane of x and y, and tensors are listed as xx, yy, zz, yz, xz and xy. The elastic dipole is minus the formation energy's slope in the strain, with the atoms' chemical potentials fixed. The relaxation volume is that energy's slope in the pressure, where 1 Å³ is 6.24 meV/GPa. It's the crystal's change of volume at a fixed number of sites. An atom's listed neighbours are only its nearest, and may leave out bonds that are over about a tenth longer. A charged defect's values depend on where its electrons go, and have the Fermi level tied to the valence band's top unless they name the conduction band. Where a strain splits either edge, dipoles and slopes take its mean. The barrier is the saddle's energy over the lowest form's, which needn't lie beside it, and leaves out the defect's formation. The migration dipole is the saddle's less the mean over the lowest form's orientations, and a positive migration volume means that pressure raises the barrier. Under biaxial strain the crystal is a film on the named plane with a free face, and under uniaxial stress a bar along the named direction with free sides, both by linear elasticity. Slopes are for the printed orientation under each equivalent plane or direction. The series takes at each sign the one that lowers the energy most, as if the defect could turn, and does so for the form and the saddle separately, so it gives the easiest copy of this hop, which needn't be enough for long-range travel. The barrier's slopes hold only while a strain splits the lowest form's orientations by less than kT.", "notes": ["In its lowest form the added P has taken a site of B, and the lattice nearby has made room for the B that it ousted.", "Another path's top lay within 0.15 eV of this saddle, and could come lower under strain.", "This charge needn't be the stable one at a given Fermi level.", "In r²SCAN the program doubted the state or energy of the saddle (replaced_spins).", "In r²SCAN the search for lower electronic states lowered the saddle by 0.19 eV, and the values are for that lower state.", "At some strains the program doubted the state or energy of the saddle (lower_energy_magnetic_state)."], "host_crystal": {"space_group": "F-43m", "a_b_c_Å": {"r²SCAN": [3.61, 3.61, 3.61], "HSE06": [3.596, 3.596, 3.596], "PBEsol": [3.606, 3.606, 3.606]}, "volume_per_atom_Å3": {"r²SCAN": 5.88, "HSE06": 5.81, "PBEsol": 5.86}, "bulk_modulus_GPa": {"r²SCAN": 390, "HSE06": 404, "PBEsol": 386}, "elastic_constants_in_r²SCAN_GPa": {"C11": 823, "C12": 174, "C44": 467}, "band_gap_eV": {"r²SCAN": 5.0, "HSE06": 5.8, "PBEsol": 4.29}, "gap_under_pressure_meV_per_GPa": {"r²SCAN": 3.3, "HSE06": 3.3, "PBEsol": 2.7}}, "lowest_form": {"charge": 1, "net_spin_μB": 0, "structure_in_r²SCAN": {"point_group_within_0.04_Å": "m", "in_words": "One P has 4 N at 1.69 to 1.88 Å and 1 B at 1.89 Å, and lies 0.38 Å from a site of B, which in the perfect crystal has 4 neighbours at a mean 1.56 Å. One B lies between the sites, with 2 N at 1.40 to 1.45 Å and 1 B at 1.46 Å. One B lies between the sites, with 1 B at 1.46 Å, 2 N at 1.50 Å and 1 P at 1.89 Å. A site of B, which in the perfect crystal has 4 neighbours at a mean 1.56 Å, is empty, with 4 N at 1.78 to 1.86 Å from its middle. The host's other largest moves are N by 0.47 Å.", "nearest_atoms_Å": ["B 0.48 -0.48 0.74", "B 0.18 -0.18 -0.65", "P -1.10 1.10 -0.11", "N 1.42 -1.42 1.14", "N -0.44 0.44 1.39", "N -0.55 -1.41 -1.11", "N 1.41 0.55 -1.11", "N -2.35 0.39 -0.98", "N -0.39 2.35 -0.98", "N -2.22 2.22 0.92"]}, "Bader_charges_and_volumes_in_r²SCAN": "P +2.37 e and 5.4 Å³; B +0.94 e and 4.0 Å³; B +1.76 e and 2.1 Å³; the perfect host's B +2.26 e and 1.5 Å³; the perfect host's N -2.26 e and 10.3 Å³", "elastic_dipole_eV": {"r²SCAN": [30.4, 30.4, 63.5, -6.1, 6.1, 6.3], "HSE06": [30.5, 30.5, 63.2, -6.2, 6.2, 6.3], "PBEsol": [30.0, 30.0, 60.6, -6.0, 6.0, 5.7]}, "relaxation_volume_Å3": {"r²SCAN": 17.0, "HSE06": 16.4, "PBEsol": 16.7}, "relaxation_volume_with_the_Fermi_level_at_the_conduction_band_Å3": {"r²SCAN": 17.5, "HSE06": 17.0, "PBEsol": 17.1}}, "saddle": {"charge": 1, "net_spin_μB": 0, "structure_in_r²SCAN": {"point_group_within_0.04_Å": "mm2", "in_words": "One P lies between the sites, with 2 N at 1.63 Å and 1 B at 1.64 Å. One B lies between the sites, with 2 N at 1.42 Å and 1 P at 1.64 Å. A site of B, which in the perfect crystal has 4 neighbours at a mean 1.56 Å, is empty, with 2 N at 1.79 Å and 2 N at 1.97 Å from its middle. The host's other largest moves are N by 0.41 Å and N by 0.41 Å.", "nearest_atoms_Å": ["B 0.00 0.00 -0.80", "P 0.00 0.00 0.84", "N -0.96 -0.96 -1.20", "N 0.96 0.96 -1.20", "N 1.14 -1.14 1.09", "N -1.14 1.14 1.09"]}, "Bader_charges_and_volumes_in_r²SCAN": "P +2.16 e and 6.2 Å³; B +2.10 e and 1.7 Å³", "elastic_dipole_eV": {"r²SCAN": [37.2, 37.2, 61.1, 0.0, 0.0, -12.4], "HSE06": [37.1, 37.1, 61.7, 0.0, 0.0, -12.1], "PBEsol": [34.9, 34.9, 60.1, 0.0, 0.0, -10.7]}, "relaxation_volume_Å3": {"r²SCAN": 18.5, "HSE06": 17.9, "PBEsol": 18.0}, "relaxation_volume_with_the_Fermi_level_at_the_conduction_band_Å3": {"r²SCAN": 19.1, "HSE06": 18.5, "PBEsol": 18.4}}, "hop": {"largest_moves_between_its_ends": "P by (-0.8, -0.8, 0.0) Å", "barrier_eV": {"r²SCAN": 3.88, "HSE06": 4.04, "PBEsol": 3.71}, "migration_dipole_eV": {"r²SCAN": [-4.2, -4.2, 19.7, 0.0, 0.0, -12.4], "HSE06": [-4.4, -4.4, 20.2, 0.0, 0.0, -12.1], "PBEsol": [-5.4, -5.4, 19.9, 0.0, 0.0, -10.7]}, "migration_volume_Å3": {"r²SCAN": 1.5, "HSE06": 1.5, "PBEsol": 1.3}, "slopes_of_the_barrier": {"meV_per_%_of_biaxial_strain": {"(0 0 1)": {"r²SCAN": 167, "HSE06": 176, "PBEsol": 199}, "(0 1 0), (1 0 0)": {"r²SCAN": -172, "HSE06": -178, "PBEsol": -170}}, "meV_per_%_of_strain_under_uniaxial_stress": {"[1 1 0]": {"r²SCAN": 207, "HSE06": 209, "PBEsol": 207}, "[1 -1 0]": {"r²SCAN": -39, "HSE06": -31, "PBEsol": -6}, "[1 0 -1], [0 1 1], [0 1 -1], [1 0 1]": {"r²SCAN": -87, "HSE06": -90, "PBEsol": -86}}}, "classical_rates_with_an_assumed_prefactor_of_1e13_per_s": {"at_400_°C": {"log10_of_hops_per_s": {"r²SCAN": -16.0, "HSE06": -17.3, "PBEsol": -14.8}, "factor_at_1_GPa_of_pressure": {"r²SCAN": 0.85, "HSE06": 0.85, "PBEsol": 0.87}, "range_of_the_methods_in_decades": 2.5}}}, "agreement_of_the_methods": "Each of the defect's volumes and slopes has 3 methods. Of the 10 that aren't close to zero, they agree on every sign, and their range is a median 4% of the largest size.", "series_in_r²SCAN": {"hydrostatic_pressure": {"volume_change_%": [-1.5, 0.0, 1.5], "pressure_GPa": [6.04, 0.0, -5.69], "lowest_form": {"mean_distance_from_P_to_its_4_nearest_N_Å": [1.744, 1.754, 1.764]}, "saddle": {"mean_distance_from_P_to_its_2_nearest_N_Å": [1.624, 1.631, 1.637]}, "barrier_eV": [3.933, 3.876, 3.82]}, "biaxial_strain_on_(0 0 1)_unless_another_is_named": {"strain_%": [-2.0, -1.0, 0.0, 1.0, 2.0], "stress_GPa": [-19.91, -9.59, 0.0, 8.9, 17.17], "volume_change_per_unit_strain": 1.58, "lowest_form": {"plane": ["(0 0 1)", "(0 0 1)", null, "(0 1 0)", "(0 1 0)"], "mean_distance_from_P_to_its_4_nearest_N_Å": [1.734, 1.744, 1.754, 1.765, 1.776]}, "saddle": {"plane": ["(0 0 1)", "(0 0 1)", null, "(0 1 0)", "(0 1 0)"], "mean_distance_from_P_to_its_2_nearest_N_Å": [1.608, 1.619, 1.631, 1.635, 1.639]}, "barrier_eV": [4.171, 4.023, 3.876, 3.849, 3.803]}, "uniaxial_stress_along_[1 1 0]_unless_another_is_named": {"strain_%": [-1.0, 0.0, 1.0], "stress_GPa": [-9.6, 0.0, 8.99], "volume_change_per_unit_strain": 0.79, "lowest_form": {"direction": ["[1 -1 0]", null, "[0 1 -1]"], "mean_distance_from_P_to_its_4_nearest_N_Å": [1.748, 1.754, 1.759]}, "saddle": {"direction": ["[1 1 0]", null, "[1 0 -1]"], "mean_distance_from_P_to_its_2_nearest_N_Å": [1.631, 1.631, 1.633]}, "barrier_eV": [3.889, 3.876, 3.938]}}, "run_times": ["r²SCAN relaxation and search for lower states of the perfect supercell, in the DFT code (256 atoms): 100 s on 8 vCPUs (AMD EPYC).", "r²SCAN relaxation and search for lower states, in the DFT code (257 atoms): 182 s on 8 vCPUs (AMD EPYC 9755).", "r²SCAN relaxations and searches for lower states under strain of the perfect supercell, in the DFT code, 7 runs (256 atoms): 153 to 380 s each on 8 vCPUs (AMD EPYC).", "r²SCAN relaxations and searches for lower states under strain, in the DFT code (257 atoms): 1,347 s on 8 vCPUs (AMD EPYC 9755).", "r²SCAN saddle search and search for lower states, in the DFT code (257 atoms): 1,726 s on 8 vCPUs (AMD EPYC 9755).", "r²SCAN saddle searches and searches for lower states under strain, in the DFT code (257 atoms): 3,763 s on 8 vCPUs (AMD EPYC 9755).", "HSE06 relaxation and search for lower states of the perfect supercell, in the DFT code (256 atoms): 29 s on one H200.", "HSE06 relaxation and search for lower states, in the DFT code (257 atoms): 39 s on one H100.", "HSE06 saddle search and search for lower states, in the DFT code (257 atoms): 98 s on one H100.", "PBEsol relaxation and search for lower states of the perfect supercell, in the DFT code (256 atoms): 63 s on 8 vCPUs (AMD EPYC).", "PBEsol relaxation and search for lower states, in the DFT code (257 atoms): 88 s on 8 vCPUs (AMD EPYC 9755).", "PBEsol saddle search and search for lower states, in the DFT code (257 atoms): 613 s on 8 vCPUs (AMD EPYC 9755)."]}